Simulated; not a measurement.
{"formula": "SrFe2O4", "space_group": "P2_1/c", "property": "relaxed structure and formation energy", "method": {"name": "r²SCAN+U (U = 2.5 eV on Fe)", "program": "dft", "known_error": "On oxides and halides with a U in our tests, it missed measured formation enthalpies by 0.03 eV per atom and volumes by 1% on average. Its competing phases and elements may have used any of our builds. Put on one zero, their energies agreed within 0.13 meV per atom in nine of ten, but about one magnetic run in fifty ended in another state."}, "notes": ["The hull is built from a list of measured and predicted phases of these elements, in the same method. Most of those were relaxed by a learned potential and then loosely by DFT, which in a few left the potential's cell as it was.", "The energies of the metals with a U, and of O₂, F₂ and Cl₂, each have a shift that is fitted to measured formation enthalpies.", "A label such as Sr1 counts that element's sites, in the structure's order.", "The formation energy is relative to fcc Sr (ferromagnetic in r²SCAN, unlike the real metal; the moments lower that metal by about 8 meV per Sr atom), Fe's fitted energy and O₂'s fitted energy.", "In our tests on oxides, the gap in r²SCAN with a U missed measured ones by 0.5 eV on average, and was about as often too wide as too narrow.", "r²SCAN+U can choose the wrong magnetic order, or give one to a crystal that really has none."], "structure": {"cell": {"a": 8.098, "b": 10.903, "c": 12.066, "beta": 130.72}, "sites": [["Sr", "4e", 0.2087, 0.1546, 0.2055], ["Sr", "4e", 0.228, 0.6075, 0.2341], ["Fe", "4e", 0.1631, 0.1129, 0.9068], ["Fe", "4e", 0.2529, 0.6143, 0.931], ["Fe", "4e", 0.3432, 0.1385, 0.5671], ["Fe", "4e", 0.3923, 0.6356, 0.5923], ["O", "4e", 0.0783, 0.5296, 0.7527], ["O", "4e", 0.0957, 0.2404, 0.4512], ["O", "4e", 0.1767, 0.7165, 0.4121], ["O", "4e", 0.2482, 0.5199, 0.0585], ["O", "4e", 0.304, 0.0248, 0.0809], ["O", "4e", 0.332, 0.1153, 0.8519], ["O", "4e", 0.4568, 0.1345, 0.4763], ["O", "4e", 0.4675, 0.7232, 0.7531]], "relaxed_in": "r²SCAN+U (U = 2.5 eV on Fe)", "before_relaxation": {"source": "a measured one from the Crystallography Open Database", "space_group": "P2_1/c", "cell": {"a": 8.11, "b": 10.85, "c": 12.04, "beta": 130.8}, "sites": [["Sr", "4e", 0.2046, 0.1523, 0.2018], ["Sr", "4e", 0.2225, 0.6088, 0.2295], ["Fe", "4e", 0.1644, 0.1124, 0.9055], ["Fe", "4e", 0.2575, 0.6129, 0.932], ["Fe", "4e", 0.3461, 0.1387, 0.5675], ["Fe", "4e", 0.3955, 0.6358, 0.5918], ["O", "4e", 0.0801, 0.532, 0.7536], ["O", "4e", 0.1009, 0.2412, 0.4533], ["O", "4e", 0.1816, 0.7182, 0.4147], ["O", "4e", 0.2479, 0.5183, 0.0565], ["O", "4e", 0.3002, 0.0225, 0.0767], ["O", "4e", 0.3276, 0.1137, 0.8473], ["O", "4e", 0.4532, 0.1347, 0.473], ["O", "4e", 0.4664, 0.7219, 0.752]]}}, "values": {"formation_energy_eV_per_atom": -2.159, "energy_above_hull_meV_per_atom": 2, "band_gap_eV": 3.43, "gap_is_direct": false, "least_direct_gap_eV": 3.44, "density_g_per_cm3": 4.33, "volume_Å3_per_atom": 14.42, "magnetic_order": "antiferromagnetic", "kind_of_order_is_decided_in_this_method": true, "net_moment_μB_per_formula_unit": 0.0, "dimensions_of_bonding": 3, "is_polar": false, "nearest_neighbours_Å": {"Fe–O": 1.83, "Sr–O": 2.42}, "neighbours": {"Sr1": "7 O at 2.49 to 2.85 Å", "Sr2": "7 O at 2.42 to 3.02 Å [1 more O at 3.39 Å]", "Fe1, Fe2, Fe3 and Fe4": "4 O at 1.83 to 1.91 Å [FeO₄ tetrahedron, angles 98 to 121°]", "O1 and O5": "2 Fe at 1.86 to 1.87 Å (116 to 119° apart) and 2 Sr (1 at 2.50 to 2.52 and 1 at 2.99 to 3.02 Å)", "O2, O3 and O8": "2 Fe at 1.87 to 1.91 Å (109 to 114° apart) and 2 Sr at 2.51 to 2.81 Å", "O4 and O7": "2 Fe at 1.83 to 1.87 Å (109 to 125° apart) and 1 Sr at 2.42 to 2.49 Å", "O6": "2 Fe at 1.87 and 1.88 Å (148° apart) and 2 Sr at 2.66 and 2.85 Å"}, "shortest_distances_of_other_pairs_Å": {"Fe–Fe": 3.04, "Sr–Fe": 3.37}, "lowest_mixture_of_other_formulas": [{"formula": "Sr2Fe2O5", "space_group": "Ima2", "share_of_atoms": 0.643, "formation_energy_eV_per_atom": -2.415}, {"formula": "Fe2O3", "space_group": "R-3c", "share_of_atoms": 0.357, "formation_energy_eV_per_atom": -1.703, "structure_is_from": "the Materials Project"}], "energy_above_that_mixture_meV_per_atom": 2}, "measured": ["Measured at an unlisted temperature: a = 8.110 Å, b = 10.850 Å, c = 12.040 Å and β = 130.80° (Kahlenberg and Fischer, Solid State Sciences 3, 433, 2001; COD 1526519). The relaxed volume is 0.7% larger. In the measured cell, the relaxed fractional coordinates put every atom within 0.05 Å of its measured place.", "Measured: volume 14.32 Å³/atom (diffraction)."], "notes_on_the_results": {"notes": ["DFT reaches this structure both by itself and after a learned potential has taken the relaxation's first steps. No distortion of lower symmetry was looked for, except any that an order of spins or orbitals brings, so the crystal may be unstable against one.", "Through its 7 O, Sr1 shares edges with 2 Sr and 3 Fe, and corners with 2 Sr and 8 Fe. Through its 7 O, Sr2 shares edges with 2 Sr and 2 Fe, and corners with 2 Sr and 10 Fe. Through their 4 O, Fe1 and Fe4 each share edges with 2 Sr, and corners with 4 Sr and 4 Fe (Fe–O–Fe 109 to 148°). Through its 4 O, Fe2 shares corners with 6 Sr and 4 Fe (Fe–O–Fe 109 to 125°). Through its 4 O, Fe3 shares an edge with 1 Sr, and corners with 4 Sr and 4 Fe (Fe–O–Fe 109 to 125°).", "Another structure of this formula, one built by analogy with a form of BaFe₂O₄, in space group Cmc2_1, lies 2 meV per atom above the crystal, which counts as a tie, and has nearly the same volume.", "The relaxed crystal is itself among the listed phases, one from the Materials Project, and the Materials Project or the COD lists a sample in its space group.", "Occupations of the d shells' natural orbitals, out of 1 for each spin, with U = 2.5 eV on Fe: Fe1, majority 0.99 × 4, 0.98 and minority 0.24, 0.23, 0.21, 0.14, 0.13; Fe2, majority 0.99 × 5 and minority 0.24, 0.22, 0.20, 0.14, 0.13; Fe3, majority 0.99 × 4, 0.98 and minority 0.24, 0.23, 0.21, 0.14, 0.13; Fe4, majority 0.99 × 5 and minority 0.24, 0.22, 0.21, 0.14, 0.13.", "The band gap is indirect, from the zone-boundary point k = (0.5, 0, −0.5) to a point near k = (0.22, 0.22, 0.11). The least direct gap lies at the zone-boundary point k = (0.5, 0, −0.5). Here k is in the reciprocal axes of the conventional cell."]}, "run_times": {"relaxation_and_ground_state": ["The learned potential PET-OMat, first guess at the structure, which DFT may not use (56 atoms): 17 s on 4 vCPUs (AMD EPYC).", "r²SCAN+U single point, 3 runs (56 atoms, 16 k-points, spin-polarised): 70 s to 2.2 min each on 4 vCPUs, summing to 5.3 min.", "r²SCAN+U single point, 85 runs: from 19 s (56 atoms, 16 k-points, spin-polarised, light settings) to 90 s (56 atoms, 54 k-points, spin-polarised) on 16 vCPUs, summing to 60 min.", "r²SCAN+U relaxation, 3 runs (56 atoms, spin-polarised): from 53 s (16 k-points, 5 steps) to 1.7 min (16 k-points, 6 steps) on 16 vCPUs, summing to 4.1 min.", "r²SCAN+U single point with band energies, 3 runs (56 atoms, 54 k-points, spin-polarised): from 2.3 min (bands at 34 k-points) to 4.4 min (bands at 86 k-points) on 16 vCPUs (AMD EPYC), summing to 9.6 min.", "Together these used 20 vCPU-hours."]}}